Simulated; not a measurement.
{"what": "The least recoil energy that knocks N off a surface, as in sputtering and in the ion step of plasma atomic layer etching", "surface": "bare AlN(10-10)", "kick": "It's given to the N atom, along the outward normal.", "series": "Other records change the material, its ending, the modifier, its coverage, the kicked atoms or the angle.", "method": "Born–Oppenheimer molecular dynamics in plane-wave PAW DFT, with r²SCAN in VASP, a cutoff of 400 eV and no dipole correction. It has Γ alone, Gaussian smearing of 0.08 eV, whose free energy it follows, and the PAW files Al and N.", "search": "The kicked atoms are given one common velocity, and the rest start still, at 0 K. Velocity Verlet moves them on VASP's forces, with no thermostat and a time step that keeps each move under about 0.1 Å. As bonds stretch, the electrons are solved again from spin-polarised starts, and a lower state is taken. A trial near the threshold then goes back to about where that state became the lower. The energy that it still gains is added to the outward motion of the kicked atoms and their ligands. A trial ends once the leading atom has turned back, or has come clear, with whatever it carries, by 2.5 Å more than the covalent radii's sum and at least 4 Å, or by 0.8 Å less once it's over the whole slab and pulled by under 0.2 eV/Å. One that does neither in 1.6 ps or 700 steps, or that nears the slab's next image, counts as not leaving. One that is clear counts as leaving if it has energy to spare. That is its kinetic energy along the normal, less the binding that remains and the numerical drift of the total energy, of which a hot molecule, or one with atoms that weren't kicked, is charged only its rise's share. The binding comes from the slab and the fragment calculated apart, each neutral and as it stands. Kicks are tried until one that takes it off and one that doesn't lie within 6%. That assumes that a stronger kick never does less, which can fail where the atom runs into others or can take them with it. Where that seemed likely, a weaker kick was tried too.", "limits": "This is one site and one direction, and counts only the first flight. What leaves is taken to be neutral, and the electrons stay in their lowest state that was found. Their total spin is free to change, which a real flight may be too quick for, and would then cost more. There are no vibrations, which would spread the threshold, and no spin–orbit coupling, which would lower it for a heavy open-shell atom. It isn't the ion energy at which sputtering begins, since an ion passes on only part of its energy, and that has to be turned outwards.", "check_against_measurements": "Three thresholds in r²SCAN were checked against electron-beam damage. A threshold's largest part is the energy to free an atom, which was checked by 24 elements' cohesive energies, without zero-point or spin–orbit terms. In r²SCAN those are a mean of 0.36 eV (6%) off, and the differences between elements 0.51 eV (25%), of which 94% have the right sign. The three thresholds meet the marks that were set beforehand, and those differences miss theirs, of 20%. Neither check has a surface of this sort, so it's unchecked.", "slab": "Al₄₈N₄₈, over 93 Å². The slab was cut from the bulk crystal, with 4 bilayers and a bare, relaxed back. The lowest 2 are held. Its lattice is r²SCAN+rVV10's, from our DFT code. Its free atoms were relaxed in r²SCAN in VASP, to a largest force of 0.03 eV/Å.", "threshold_in_r²SCAN": {"eV": 10.8, "between_eV": [10.69, 11.28], "found": "where the spare energy vanishes, by interpolation", "the_N_leaves_just_above_it_as": "N", "ratio_to_the_frozen_removal_energy": 1.2, "note": "After a kick of 10.69 eV, N comes clear, but too slowly along the normal to get away. It then still has 0.8 eV of sideways motion, and wasn't followed further, so it might bounce off, and a kick under this threshold remove it in the end."}, "the_kicked_atoms": {"about": "In r²SCAN, before the kick. Bonds are judged by distance, up to 1.25 times the covalent radii's sum, but none is counted between a compound's cations, and only one for an H on a non-metal. Bader's charges scatter by about 0.1 e between like atoms.", "kicked_mass_Da": 14.0, "depth_of_the_N_under_the_highest_atom_Å": 0.0, "bonds_to_the_rest_Å": {"N–Al": [1.76, 1.82, 1.82]}, "Bader_charges_e": {"the_kicked_N": -2.31, "mean_of_the_atoms_that_hold_it": {"Al": 2.37}}, "the_slab's_gap_on_these_k_points_eV": 3.16}, "frozen_removal_energy": {"about": "The energy to take the kicked atoms far away with every atom frozen, theirs and the slab's, as single points on the r²SCAN structure. The slab and the free atoms are each neutral, and each the lowest that a few starting spins led to. The other methods start from r²SCAN's electronic states, and only rVV10 has long-range dispersion. Nothing relaxes, so it's more than a desorption energy.", "eV": {"r²SCAN": 8.98, "r²SCAN+rVV10": 9.05, "PBEsol": 9.28, "RPBE": 8.42, "HSE06": 8.84}, "the_methods": "agree that it costs energy", "spread_eV": 0.86, "spread_%_of_r²SCAN's": 9.6, "moments_in_r²SCAN_μB": {"free N": 3, "the slab that is left": 1.0}}, "trials_in_r²SCAN": [{"kick_eV": 10.69, "outcome": "N comes clear, but would fall back", "after_fs": 116, "steps_calculated": 67, "highest_rise_Å": 4.09, "kinetic_energy_along_the_normal_eV": 0.0, "binding_that_remains_eV": 0.12, "spare_eV": -0.16, "gained_by_changes_of_spin_state_eV": 0.01, "drift_of_the_total_energy_%_of_the_kick": 0.5}, {"kick_eV": 11.28, "outcome": "N leaves", "after_fs": 77, "steps_calculated": 57, "highest_rise_Å": 4.57, "kinetic_energy_along_the_normal_eV": 0.91, "binding_that_remains_eV": 0.09, "spare_eV": 0.77, "gained_by_changes_of_spin_state_eV": 0.05, "drift_of_the_total_energy_%_of_the_kick": 0.4}, {"kick_eV": 12.87, "outcome": "N leaves", "after_fs": 53, "steps_calculated": 50, "highest_rise_Å": 4.37, "kinetic_energy_along_the_normal_eV": 3.01, "binding_that_remains_eV": 0.09, "spare_eV": 2.89, "gained_by_changes_of_spin_state_eV": 0.39, "drift_of_the_total_energy_%_of_the_kick": 0.3}], "the_slowest_flight_that_left": {"about": "In r²SCAN, after the kick of 11.28 eV. The rise, the kinetic energy and the pull are along the normal, for the centre of mass of the kicked atoms with any ligands that hung on them, less any that have broken away. Their moment is that within the PAW spheres, which hold only part of it.", "columns": ["fs", "rise_Å", "kinetic_energy_eV", "the_cell's_potential_energy_eV", "pull_back_eV_per_Å", "moment_μB"], "rows": [[4.4, 0.54, 9.94, 1.34, 4.72, 0.0], [9.35, 1.07, 6.86, 4.27, 6.36, 0.0], [14.42, 1.51, 4.14, 6.66, 5.84, 0.0], [21.83, 2.03, 3.19, 7.44, 1.75, 1.37], [30.13, 2.54, 2.39, 7.94, 1.36, 1.54], [39.3, 3.03, 1.8, 8.33, 1.05, 1.67], [51.02, 3.57, 1.32, 8.77, 0.73, 1.77], [61.87, 4.01, 1.08, 9.15, 0.4, 1.83], [75.2, 4.51, 0.93, 9.37, 0.21, 1.88]], "hardest_pull_eV_per_Å": 6.37, "at_a_rise_of_Å": 1.16, "as_N_comes_clear": {"angle_from_the_normal_deg": 40, "kinetic_energy_of_its_sideways_motion_eV": 0.63, "kinetic_energy_of_the_slab_eV": 0.42, "largest_move_of_an_atom_of_the_slab_Å": 0.71}}, "least_energy_of_a_particle_that_could_give_the_kick": {"about": "By the kinematics of one elastic head-on collision, from the r²SCAN threshold. They hold only for one direct hit from behind the atom, as by an electron that has crossed a thin foil, and aren't thresholds for a plasma's ions.", "an_ion_eV": {"He": 15.6, "Ne": 11.2, "Ar": 14.0, "Kr": 22.0, "Xe": 31.0}, "an_electron_keV": 64.8}, "tests_of_the_method": {"The frozen removal energy in r²SCAN on a shifted 2×2 mesh": {"eV": 9.04, "difference_eV": 0.06, "difference_%": 0.6}, "The frozen removal energy in r²SCAN with harder or semicore PAW files at 600 eV": {"eV": 8.98, "difference_eV": 0.0, "difference_%": 0.0}}, "structure": {"about": "In Å, with atoms counted from 0.", "cell": [[10.556, 0.0, 0.0], [-4.685, 8.773, 0.0], [0.0, 0.0, 22.9]], "symbols": ["Al", "Al", "Al", "Al", "Al", "Al", "N", "N", "N", "N", "N", "N", "Al", "Al", "Al", "Al", "Al", "Al", "N", "N", "N", "N", "N", "N", "Al", "Al", "Al", "Al", "Al", "Al", "N", "N", "N", "N", "N", "N", "Al", "Al", "Al", "Al", "Al", "Al", "N", "N", "N", "N", "N", "N", "Al", "Al", "Al", "Al", "Al", "Al", "N", "N", "N", "N", "N", "N", "Al", "Al", "Al", "Al", "Al", "Al", "N", "N", "N", "N", "N", "N", "Al", "Al", "Al", "Al", "Al", "Al", "N", "N", "N", "N", "N", "N", "Al", "Al", "Al", "Al", "Al", "Al", "N", "N", "N", "N", "N", "N"], "positions": [[4.044, 2.313, 2.201], [1.701, 6.699, 2.201], [6.782, 3.775, 2.202], [4.439, 8.161, 2.201], [-1.037, 5.237, 2.201], [1.306, 0.851, 2.201], [3.22, 3.856, 2.0], [0.877, 8.242, 2.0], [5.958, 5.318, 2.0], [8.3, 0.931, 2.001], [-1.861, 6.78, 2.0], [0.482, 2.393, 2.0], [4.313, 5.102, 2.763], [6.656, 0.716, 2.763], [-3.505, 6.564, 2.763], [-1.162, 2.178, 2.763], [-0.767, 8.026, 2.763], [1.576, 3.64, 2.763], [3.419, 6.777, 2.84], [5.762, 2.39, 2.84], [-4.399, 8.239, 2.84], [-2.057, 3.852, 2.84], [3.024, 0.928, 2.84], [0.681, 5.315, 2.84], [5.466, 2.944, 4.681], [3.124, 7.33, 4.68], [-2.352, 4.406, 4.681], [-0.01, 0.019, 4.68], [0.386, 5.868, 4.68], [2.728, 1.482, 4.68], [4.577, 4.608, 4.64], [6.92, 0.221, 4.64], [-3.241, 6.07, 4.64], [-0.898, 1.683, 4.64], [-0.503, 7.532, 4.64], [1.84, 3.146, 4.64], [5.673, 5.851, 5.512], [8.015, 1.465, 5.512], [-2.146, 7.314, 5.512], [0.197, 2.927, 5.512], [5.277, 0.003, 5.512], [2.934, 4.389, 5.512], [4.776, 7.529, 5.535], [7.119, 3.143, 5.536], [1.644, 0.218, 5.535], [-0.699, 4.605, 5.535], [4.381, 1.68, 5.535], [2.038, 6.067, 5.535], [6.844, 3.658, 7.347], [4.501, 8.045, 7.346], [-0.974, 5.121, 7.346], [1.368, 0.734, 7.346], [1.763, 6.583, 7.346], [4.106, 2.196, 7.346], [5.948, 5.335, 7.323], [8.291, 0.949, 7.323], [-1.87, 6.798, 7.322], [0.473, 2.411, 7.322], [0.868, 8.26, 7.322], [3.21, 3.873, 7.323], [-3.524, 6.6, 8.177], [-1.181, 2.213, 8.177], [-0.786, 8.062, 8.177], [1.557, 3.675, 8.177], [6.637, 0.751, 8.177], [4.294, 5.137, 8.177], [-4.412, 8.263, 8.218], [-2.069, 3.876, 8.218], [3.011, 0.952, 8.218], [0.668, 5.339, 8.218], [5.749, 2.414, 8.218], [3.406, 6.801, 8.218], [-2.334, 4.371, 10.095], [-4.676, 8.758, 10.095], [0.404, 5.834, 10.095], [2.746, 1.447, 10.095], [3.142, 7.296, 10.095], [5.485, 2.909, 10.095], [-3.228, 6.045, 10.016], [-0.885, 1.659, 10.016], [-0.49, 7.507, 10.016], [1.853, 3.121, 10.016], [6.933, 0.197, 10.016], [4.591, 4.583, 10.016], [-2.208, 7.43, 10.653], [0.135, 3.044, 10.653], [5.215, 0.119, 10.653], [2.872, 4.506, 10.653], [7.953, 1.581, 10.653], [5.61, 5.968, 10.653], [1.653, 0.201, 10.859], [-0.69, 4.588, 10.859], [4.391, 1.663, 10.859], [2.048, 6.05, 10.859], [7.129, 3.125, 10.859], [4.786, 7.512, 10.858]], "held_atoms": [0, 1, 2, 3, 4, 5, 6, 7, 8, 9, 10, 11, 12, 13, 14, 15, 16, 17, 18, 19, 20, 21, 22, 23, 24, 25, 26, 27, 28, 29, 30, 31, 32, 33, 34, 35, 36, 37, 38, 39, 40, 41, 42, 43, 44, 45, 46, 47], "kicked_atoms": [90], "direction_of_the_kick": [0, 0, 1], "moves_of_over_0.2_Å_by_the_end_of_the_trial_at_11.28_eV": {"N 78": [0.01, 0.14, 0.19], "N 80": [-0.12, 0.08, 0.19], "Al 84": [-0.06, 0.12, 0.69], "N 90": [0.75, -1.4, 4.57]}}, "run_times": ["r²SCAN relaxation in VASP (96 atoms): 232 s on 16 vCPUs (AMD EPYC).", "single point in VASP (r²SCAN), 9 runs (95 to 96 atoms): 63 to 707 s each on 16 vCPUs (AMD EPYC, Intel Xeon).", "single points of a free atom or molecule in VASP, in several spin states (r²SCAN), 2 runs (1 atoms): 18 to 43 s each on 16 vCPUs (AMD EPYC, Intel Xeon).", "a leg of a r²SCAN trajectory in VASP, 5 runs (96 atoms): 515 to 4,731 s each on 16 vCPUs (AMD EPYC, Intel Xeon).", "single points in VASP (r²SCAN, r²SCAN+rVV10, PBEsol, RPBE), 2 runs (95 to 96 atoms): 201 to 574 s each on 16 vCPUs (AMD EPYC, Intel Xeon).", "single points of a free atom or molecule in VASP, in several spin states (r²SCAN, r²SCAN+rVV10, PBEsol, RPBE) (1 atoms): 28 s on 16 vCPUs (AMD EPYC).", "r²SCAN single point in VASP, with Bader's charges by critic2 (96 atoms): 118 s on 16 vCPUs (Intel Xeon).", "single points in VASP (r²SCAN, HSE06), 2 runs (95 to 96 atoms): 364 to 699 s each on 16 vCPUs (AMD EPYC).", "single points of a free atom or molecule in VASP, in several spin states (r²SCAN, HSE06) (1 atoms): 52 s on 16 vCPUs (AMD EPYC)."]}